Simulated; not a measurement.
{"formula": "CaSc2Pd9", "space_group": "P4/mmm", "property": "optical response and colour of a metal", "method": {"name": "r²SCAN", "program": "dft", "known_error": "In our tests on 21 metals, its reflectance near 633 nm missed the measured one by 4 percentage points in the median, but by 19 to 28 in copper, TiN and AuAl₂, and in an earlier test by 38 in VN."}, "notes": ["The spectrum is that of independent particles, without local fields or spin–orbit coupling. The free electrons' damping isn't calculated, but taken as 0.1 eV. The transitions between bands are smeared by 0.1 eV, and their lifetimes, which would smooth peaks and dips, are left out.", "A reflectance is a flat surface's at normal incidence, and the colour is that of its mirror reflection in daylight. They and ε are means over polarisations. The film is free-standing and has that mean ε, and the sunlight is AM1.5G. The sphere is far smaller than the wavelength, and a value for a range is a mean over photon energy.", "The lowest plasmon is taken as the first energy at which ε₁ rises through zero with an ε₂ under 2, or under 5 if that zero is sharp. The strongest peak of energy loss can lie far higher. Over 8 eV ε₁ often grazes zero, so the plasmon can be many eV wide, and another zero could have counted. Its energy hasn't been tested against measurement."], "values": {"unscreened_plasma_energy_of_free_electrons_eV": 4.25, "polarisation_of_plasmon_and_onset": "none, as they are those of the mean ε", "lowest_plasmon_eV": 9.02, "interband_onset_eV": null, "reflectance_percent": {"450 nm": 62, "550 nm": 58, "633 nm": 47, "650 nm": 47}, "permittivity_at_633_nm": {"ε1": 14, "ε2": 18}, "interband_ε2": {"0.5 eV": 32, "0.75 eV": 14, "1 eV": 17, "1.25 eV": 12, "1.5 eV": 12, "2 eV": 19, "3 eV": 12, "5 eV": 7.2}, "colour_CIELAB": {"L*": 80, "a*": -7, "b*": -5, "C*": 9}, "sunlight_absorbed_by_an_opaque_piece_percent": 46, "daylight_through_a_10_nm_film_percent": 14, "width_of_hyperbolic_range_eV": 0.0, "absorption_of_a_small_sphere_in_water_um2_per_um3": {"400 to 700 nm": 12, "700 to 1350 nm": 6.3}, "mean_interband_ε2_from_800_to_2500_nm": 15}, "structure": {"cell": {"a": 4.015, "c": 12.031}, "sites": [["Ca", "1a", 0, 0, 0], ["Sc", "2g", 0, 0, 0.3361], ["Pd", "1c", 0.5, 0.5, 0], ["Pd", "2e", 0, 0.5, 0.5], ["Pd", "2h", 0.5, 0.5, 0.3376], ["Pd", "4i", 0, 0.5, 0.1768]], "relaxed_in": "r²SCAN", "starting_structure": "a calculated one from the Alexandria database"}, "ground_state": {"method": "r²SCAN", "program": "dft", "energy_above_hull_meV_per_atom": 17, "magnetic_order": "none"}, "notes_on_the_results": {"notes": ["The free electrons' plasma energy is 4.25 eV (4.3 across c and 4.2 along c). The mean ε₁ first rises through zero at 1.15 eV, but with an ε₂ of 15 that is too damped to count as a plasmon. The lowest zero that is sharp, or has little loss, is the plasmon at 9.02 eV.", "Up to 8 eV, the mean ε₂ of the transitions between bands has local peaks of 37 at 2.4 eV and 15 at 3.9 eV. It is already over 1 at 0.3 eV, the lowest energy that is looked at, so no onset is given. A clear window, in which it stays under 1 just above the plasmon, is looked for only where the plasmon lies under 5 eV.", "At 633 nm, depending on the polarisation, it reflects 48% across c and 46% along c, a contrast of 2 points.", "Between 0.5 and 5 eV, a small sphere of it in water absorbs with its most prominent peak at 3.20 eV, where its cross-section for each volume is 32 μm² per μm³ and ε is −2.1 + 10i for the polarisation that absorbs most. By 5 eV that cross-section has risen further, to 75. The sphere's plasmon needs ε₁ near −3.5 and a small ε₂.", "From 3.61 eV to 3.84 eV, ε₁ is negative for one polarisation and positive for another. But to count as hyperbolic it has to be larger in size than ε₂ in both, and no such range is 0.05 eV wide. Within that stretch it comes nearest at 3.77 eV, where ε is −0.86 + 14i across c and 0.95 + 15i along c."]}, "run_times": {"this_property": ["r²SCAN single point with independent-particle optics (12 atoms, 324 k-points, 162-point k-mesh for the optics, 218 bands, k·p interpolation between the k-points): 3.9 min on 4 vCPUs (AMD EPYC)."]}}